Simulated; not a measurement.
{"film": "hydrogenated amorphous silicon carbide (SiC:H) with 42% H", "guest": "Tl", "method": "Plane-wave PAW DFT in our DFT code, at Γ, in fixed periodic cells with one added atom of the guest. Many starts were proposed by a learned potential, and r²SCAN found every structure here, with a cutoff of 330 eV, coarse grids and a held total spin. Energies are single points at those structures, with a free spin and the program's search for lower electronic states, in r²SCAN, r²SCAN+rVV10 and PBEsol at 570 eV, and in HSE06 and DD-PBE0 at 510 eV. (The cutoffs are smooth, and the program's warnings quote their upper ends, 10% higher.) Another method may prefer another site, spin or path than r²SCAN's. DD-PBE0 is PBE0 with 1/ε∞ of exact exchange, here 0.24. A full shell with a wide gap was tested for a magnetic state only in r²SCAN. There is no spin–orbit coupling, and no thermal or zero-point term. A cell's highest filled and lowest empty Kohn–Sham levels are given where they lie at the guest, shifted for its images, which can put them outside the gap.", "cells": "The film is modelled by 5 periodic cells, with no surface, which were chosen from 12 for a low energy and a wide gap. Each was built from chosen groups, with no dangling bond, by Wooten, Winer and Weaire's bond switching on our own rough springs, at a chosen 1.95 g/cm³, so its chemistry is assumed, and a deposited film has more defects. The learned potential PET-MAD-S 1.6 then relaxed each, with or without a brief anneal, and kept whichever of 70 or more local disturbances lowered it, and r²SCAN+rVV10 relaxed it to zero stress. This record uses 3 of them.", "check_against_measurements": "We found no measured energy of solution or charge level to check these against. Ten ions' bonds in silica, two silicate glasses and As₂Se₃ were a mean of 3.7% from those in X-ray absorption, and mostly too long, which missed our mark of 3%. The measured ions have compensating charges nearby, which these lack, and six are in a glass of another composition.", "known_errors": "Cells scatter by a median 0.14 eV, and in 10 trials another seed's first search moved the stablest energy by a mean of 0.15 eV (each about 6% of a typical one), and at worst by 0.65 eV. In cells four times as large, 9 energies at charge +1 moved by a mean of 0.02 eV (about 1%), 16 at +2 by 0.10 eV (2%), and 10 at higher charges by 0.25 eV (5%), and at worst by 0.53 eV. About a tenth of charged sites have a potential that is centred away from the guest, and can be further off. VASP's r²SCAN, at the same structures, differed from 21 energies of solution by a mean of 0.04 eV (1.5%). A search twice as hard found a site over 0.1 eV lower for 16 of 81 charges, and ended that much higher for 3. Real films have rarer and deeper sites, and other defects, than a few small cells do, and their density may differ.", "film_alone": {"atoms_in_a_cell": {"Si": 40, "C": 44, "H": 60}, "density_g_per_cm3": 1.98, "r²SCAN_permittivity_at_Γ_as_a_median_of_three_cells": {"static": 5.76, "optical": 4.25}, "gap_at_Γ_eV": {"r²SCAN": 3.09, "r²SCAN+rVV10": 3.06, "PBEsol": 2.67, "HSE06": 3.7, "DD-PBE0": 4.37}}, "definitions": "An energy of solution is that of moving one atom from its own crystal (hcp Tl, relaxed in each semilocal method on a dense mesh), or from the vacuum, to the lowest site found in a cell. Any electrons go to or from the middle of that method's gap. A real contact sets another Fermi level, and each eV higher adds the charge × 1 eV, so a negative energy needn't mean that the metal dissolves. A charge is the whole cell's, and needn't be the guest's oxidation state. Its images are corrected by Kumagai and Oba's scheme. Charges from 0 to +3 were tried. A learned potential relaxed over 100 starts in a cell, in its voids and its bonds, and at each charge r²SCAN relaxed the lowest few and some others. In cell 2 r²SCAN also started from low sites found there for Ga. The guest replaces no atom, so a slow reaction with the film could end lower. A charge has values only if r²SCAN leaves no loose electron, hole or spin in the film in at least half of the cells, though the film's own bonds may take up or give a pair of electrons. A level under 0 or over the gap lies in a band. Two of the film's atoms count as bonded up to 0.33 Å over their covalent radii's sum, unless both are Si, Ge, B or P and they share two or more N, O or C neighbours. A bond is listed as broken or made only if their distance also changes by over 0.5 Å, and a metal's contacts with metals, Si or Ge aren't listed.", "stablest_charge_at_mid-gap": {"r²SCAN": "+1", "r²SCAN+rVV10": "+1", "PBEsol": "+1", "HSE06": "+1", "DD-PBE0": "+1"}, "its_mean_energy_of_solution_eV": {"from_its_crystal": {"r²SCAN": 1.59, "r²SCAN+rVV10": 1.44, "PBEsol": 1.57}, "from_the_free_atom": {"r²SCAN": -0.5, "r²SCAN+rVV10": -0.91, "PBEsol": -0.82, "HSE06": -0.27, "DD-PBE0": -0.28}}, "references'_moments_μB": {"the_free_atom": 1.0}, "mean_charge_levels_over_the_valence_edge_eV": {"r²SCAN": {"+1/0": 1.95}, "r²SCAN+rVV10": {"+1/0": 1.92}, "PBEsol": {"+1/0": 1.75}, "HSE06": {"+1/0": 2.37}, "DD-PBE0": {"+1/0": 2.71}}, "methods_agree_on": {"the_stablest_charge": true, "the_sign_from_its_crystal": true, "the_sign_from_the_free_atom": true}, "by_charge": {"0": {"mean_from_its_crystal_eV": {"r²SCAN": 1.99, "r²SCAN+rVV10": 1.83, "PBEsol": 1.98}, "mean_from_the_free_atom_eV": {"r²SCAN": -0.1, "r²SCAN+rVV10": -0.53, "PBEsol": -0.41, "HSE06": 0.25, "DD-PBE0": 0.25}, "r²SCAN_lowest_sites": {"cell 1": {"from_its_crystal_eV": 2.1, "film's_bonds_changed": "none", "neighbours_Å": "H 2.22", "cell's_moment_μB": 1.0, "guest's_Hirshfeld_moment_μB": 0.45, "atoms_within_3.6_Å_of_the_guest_xyz": "H 1.38 1.42 -1.01; H 1.05 -0.72 -1.99; H 0.97 -0.93 2.14; H -2.39 -0.02 0.95; H -1.55 -1.98 -1.11; H 3.08 -0.04 -0.41; H -2.15 1.30 -1.86; H -0.80 2.81 -1.21; H 2.87 0.94 1.02; Si -3.19 -0.22 -0.29; H -0.74 1.20 2.90; H 1.18 2.05 2.38; H 0.43 -3.13 1.17; C -2.62 -1.80 -1.17; H -1.44 -0.40 3.10; Si 1.34 2.33 -2.20; Si 2.30 -0.21 -2.65; H -2.45 2.44 0.85"}, "cell 2": {"from_its_crystal_eV": 2.2, "film's_bonds_changed": {"broken": {"Si–C": 1}}, "neighbours_Å": "C 2.29, H 2.32, Si 2.65, Si 3.04", "cell's_moment_μB": 1.0, "guest's_Hirshfeld_moment_μB": 0.24, "atoms_within_3.6_Å_of_the_guest_xyz": "C -0.27 -0.28 -2.25; H 1.35 -1.81 -0.51; H -1.89 1.18 -0.96; H -2.29 -1.02 0.08; Si 2.52 0.55 0.64; H 1.35 -0.94 2.16; H -0.65 -2.50 0.93; H -1.33 -0.45 -2.41; H -0.17 2.67 -0.81; H 0.14 2.53 1.30; H 0.31 -1.12 -2.63; Si -2.00 0.12 2.29; Si 0.28 1.35 -2.93; C 0.37 2.82 -1.74; C 2.06 -2.63 -0.62; C -0.44 0.76 3.32; Si 0.71 2.13 2.62; Si -1.45 -2.30 2.17; Si -2.70 2.24 -0.31; C 2.99 1.70 -0.82; C -3.33 -1.33 -0.03"}, "cell 3": {"from_its_crystal_eV": 1.65, "film's_bonds_changed": "none", "neighbours_Å": "none (the nearest is H at 2.54)", "cell's_moment_μB": 1.0, "guest's_Hirshfeld_moment_μB": 0.53, "atoms_within_3.6_Å_of_the_guest_xyz": "H -1.11 -2.28 -0.16; H 0.76 -1.58 1.97; H 0.87 2.24 -1.15; H 0.36 2.85 0.38; H 1.09 -2.39 -1.30; H 2.49 0.22 1.62; H -1.35 0.88 2.61; H -1.81 -1.74 -1.80; H -1.50 2.18 -1.67; C 0.66 3.18 -0.63; H 2.92 1.10 -1.22; H -1.83 -2.17 1.96; H -1.87 -0.36 -2.89; H -3.42 0.46 -0.77"}}}, "+1": {"mean_from_its_crystal_eV": {"r²SCAN": 1.59, "r²SCAN+rVV10": 1.44, "PBEsol": 1.57}, "mean_from_the_free_atom_eV": {"r²SCAN": -0.5, "r²SCAN+rVV10": -0.91, "PBEsol": -0.82, "HSE06": -0.27, "DD-PBE0": -0.28}, "r²SCAN_lowest_sites": {"cell 1": {"from_its_crystal_eV": 1.5, "charge_correction_in_that_eV": 0.3, "film's_bonds_changed": "none", "neighbours_Å": "H 2.22", "cell's_moment_μB": 0, "atoms_within_3.6_Å_of_the_guest_xyz": "H 1.37 0.42 -1.69; H 1.19 1.08 1.80; H -2.30 -0.93 0.25; H 0.91 -1.89 1.50; H -0.83 0.40 2.55; H 1.41 2.31 -0.27; H -0.82 1.87 -1.84; H -2.51 1.51 0.24; H 2.92 0.04 0.39; H -1.21 2.72 0.28; H -1.44 -1.26 2.47; H 1.03 -1.65 -2.56; C -0.94 -0.53 3.11; H -2.09 0.25 -2.57; H 3.12 -1.01 -1.00; C -2.28 2.57 0.11; Si 1.37 1.38 -2.84; C -0.33 2.11 -2.78; Si -3.19 -1.18 -0.94; H -1.42 -2.71 -1.81"}, "cell 2": {"from_its_crystal_eV": 1.8, "charge_correction_in_that_eV": 0.28, "film's_bonds_changed": "none", "neighbours_Å": "none (the nearest is H at 2.40)", "cell's_moment_μB": 0, "atoms_within_3.6_Å_of_the_guest_xyz": "H -0.25 1.69 1.69; H 1.66 1.86 -0.07; H -0.44 -1.88 1.63; H 0.67 -0.85 -2.32; H 1.47 -1.87 -1.09; H -2.31 -1.37 -0.01; H -1.24 2.27 -1.12; H 1.73 -0.66 2.27; C 1.57 -1.43 -2.09; H -1.85 0.81 -2.25; C -0.98 2.50 1.57; H 0.94 1.07 -2.86; Si -2.08 2.46 0.10; C 0.28 -2.70 1.78; H -1.70 -0.90 -2.65; Si -3.28 -0.51 -0.78; C -2.42 -0.12 -2.42; H 3.23 -1.46 0.05; Si 2.57 2.13 -1.23; H -0.63 -3.45 -0.64; C -3.39 1.11 0.16"}, "cell 3": {"from_its_crystal_eV": 1.46, "charge_correction_in_that_eV": 0.3, "film's_bonds_changed": "none", "neighbours_Å": "none (the nearest is H at 2.50)", "cell's_moment_μB": 0, "atoms_within_3.6_Å_of_the_guest_xyz": "H 0.88 -2.33 -0.24; H 0.71 2.45 -0.19; H 0.40 -0.91 -2.39; H -1.28 -2.10 0.84; H -2.06 -1.59 -0.80; H -2.10 -0.17 -1.90; H -1.68 2.35 -0.64; H 2.74 1.33 -0.24; C -2.50 -1.17 -1.71; H 0.17 2.97 1.37; H 0.55 -1.40 2.91; H 0.37 2.61 -2.05; C 1.48 -2.88 -0.98; C 0.46 3.35 0.38; H 2.29 0.39 2.62; H 1.91 1.77 -2.36"}}}}, "charges_with_no_value": {"+2": "In r²SCAN a hole lies in the film, or in a new bond between its anions, in most or all of the cells.", "+3": "In r²SCAN a hole lies in the film, or in a new bond between its anions, in most or all of the cells."}, "run_times": ["the guest's starting places, by geometry alone, 3 runs: 16 to 20 s each on 4 vCPUs (AMD EPYC 9755).", "relaxations with a learned potential, and not DFT, 24 runs (145 atoms): 5 to 46 s each on one shared H100.", "relaxations at each charge, in r²SCAN at the searches' cutoff, in our DFT code, 3 runs (145 atoms): 56 to 80 s each on one H100.", "single points in r²SCAN, then r²SCAN+rVV10, then PBEsol, with the search for lower states, in our DFT code, 9 runs (144 to 145 atoms): 31 to 215 s each on 8 vCPUs (AMD EPYC, AMD EPYC 9755).", "single points in HSE06, then DD-PBE0, with the search for lower states, in our DFT code, 3 runs (144 atoms): 13 to 19 s each on one H200.", "relaxations of the film with the guest taken out, in r²SCAN at the searches' cutoff, in our DFT code, 3 runs (144 atoms): 117 to 177 s each on 4 vCPUs (AMD EPYC 9755).", "single points in HSE06, then DD-PBE0, with the search for lower states, in our DFT code, 6 runs (145 atoms): 13 to 31 s each on one H100.", "relaxations at each charge, in r²SCAN at the searches' cutoff, in our DFT code, 2 runs (145 atoms): 50 to 118 s each on 4 vCPUs (AMD EPYC 9755).", "the free atom in r²SCAN, in our DFT code (1 atoms): 1,729 s on 8 vCPUs (Intel Xeon).", "the free atom in r²SCAN+rVV10, in our DFT code (1 atoms): 663 s on 8 vCPUs (AMD EPYC).", "the free atom in PBEsol, in our DFT code (1 atoms): 1,357 s on 8 vCPUs (Intel Xeon).", "the free atom in HSE06, in our DFT code (1 atoms): 475 s on 8 vCPUs (Intel Xeon).", "the free atom in DD-PBE0, in our DFT code (1 atoms): 341 s on 8 vCPUs (AMD EPYC).", "the guest's own crystal, relaxed in r²SCAN, in our DFT code (2 atoms): 27 s on 8 vCPUs (AMD EPYC).", "the guest's own crystal, relaxed in r²SCAN+rVV10, in our DFT code (2 atoms): 35 s on 8 vCPUs (Intel Xeon).", "the guest's own crystal, relaxed in PBEsol, in our DFT code (2 atoms): 21 s on 8 vCPUs (Intel Xeon)."]}